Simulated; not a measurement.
{"series": "Capture at the levels of P_Ga in zinc-blende GaAs", "what_changes": "the charge", "about": "These values are gathered from the members' own records, and the series may have further members that aren't given here. A pair of members is compared in the methods that have both. The methods disagree on it if two put it in opposite orders, each by more than any stated margin, and it's otherwise too close to tell if one is within that margin. Signs are counted likewise. A percentage is null where the mean size is within the margin. Agreement between methods doesn't show that they're right.", "quantities": [{"quantity": "the level above the valence band, in eV", "methods_and_checks": ["DFT, in supercells of 120 to 224 sites, with the screened hybrid HSE06, r²SCAN with 1/ε∞ of exact exchange (DD-r²SCAN), the middle-range hybrid HISS and plain r²SCAN. Each has its own band edges and its own curves, along the line between the two charges' minima. A small v is a vacancy. HSE06's levels passed their lab check, missing 55 measured ones, mostly in Si, Ge and GaN, by 0.13 eV on average (10% of the gap), while HISS's and r²SCAN's failed it. HSE06's differences within a host missed by 0.14 eV, nearly their own mean size, its only three in oxides were about 0.4 eV too shallow, and no gate oxide or silicon nitride was checked."], "members": [{"member": "(+2/+1)", "HSE06": 0.72, "DD-r²SCAN": 0.65, "HISS": 0.94}, {"member": "(+1/0)", "note": "Its own record has further notes. The search for starts, in HSE06 or r²SCAN, met a state well under its own lowest P_Ga(0), at this charge or another, in which the host had rearranged further or another defect had formed. That state wasn't taken as a start.", "HSE06": 0.99, "DD-r²SCAN": 0.97, "HISS": 1.23, "r²SCAN": 0.73}]}, {"quantity": "the mean of the two charges' relaxation energies, in eV", "methods_and_checks": ["DFT, in supercells of 120 to 224 sites, with the screened hybrid HSE06, r²SCAN with 1/ε∞ of exact exchange (DD-r²SCAN), the middle-range hybrid HISS and plain r²SCAN. Each has its own band edges and its own curves, along the line between the two charges' minima. A small v is a vacancy. These missed their lab check: 20 in HSE06, mostly in GaN, were too large by 0.17 eV on average (53% of their mean), as an offset and not a factor, though changes within a host were good to 28%."], "members": [{"member": "(+2/+1)"}, {"member": "(+1/0)", "note": "Its own record has further notes."}]}, {"quantity": "the classical barrier to capturing an electron, in eV, where the level is in the gap and the curves give one under 2.5", "methods_and_checks": ["DFT, in supercells of 120 to 224 sites, with the screened hybrid HSE06, r²SCAN with 1/ε∞ of exact exchange (DD-r²SCAN), the middle-range hybrid HISS and plain r²SCAN. Each has its own band edges and its own curves, along the line between the two charges' minima. A small v is a vacancy. These missed their lab check: half of 16 in HSE06 were 0.12 to 2.3 eV where the measured activation energy is under 0.09, so a high one doesn't show that the real capture is slow."], "members": [{"member": "(+2/+1)", "note": "HSE06's, DD-r²SCAN's, HISS's and r²SCAN's rest on an extended curve."}, {"member": "(+1/0)", "note": "Its own record has further notes. HISS's rests on an extended curve.", "r²SCAN": 0.03}]}, {"quantity": "the classical barrier to capturing a hole, in eV, where the level is in the gap and the curves give one under 2.5", "methods_and_checks": ["DFT, in supercells of 120 to 224 sites, with the screened hybrid HSE06, r²SCAN with 1/ε∞ of exact exchange (DD-r²SCAN), the middle-range hybrid HISS and plain r²SCAN. Each has its own band edges and its own curves, along the line between the two charges' minima. A small v is a vacancy. These missed their lab check: half of 16 in HSE06 were 0.12 to 2.3 eV where the measured activation energy is under 0.09, so a high one doesn't show that the real capture is slow."], "members": [{"member": "(+2/+1)", "r²SCAN": 0.09}, {"member": "(+1/0)", "note": "Its own record has further notes."}]}]}